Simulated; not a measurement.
{"formula": "Cr2Cu3Sb4", "space_group": "P6_3/mmc", "property": "Mössbauer parameters", "of": {"nucleus": "121Sb"}, "method": {"name": "r²SCAN", "program": "dft", "known_error": "In our tests its isomer shifts missed 16 measured ones by 0.5 mm/s on average, and its quadrupole couplings missed 83 measured ones of various elements, three of them Sb's, by 10% in the median."}, "notes": ["The parameters are for atoms at rest. Velocities are for the γ ray of 37.13 keV. The coupling is eQVzz, for the ground level's tabulated quadrupole moment Q of −543 mb (Stone, IAEA, INDC(NDS)-0833, 2021). A site's number counts its element's sites in the structure's order.", "The hyperfine field rests on the calculated magnetic order, leaves out its orbital and dipolar parts, and isn't given as a value. At Sb in Pd₂MnSb it was 15% too large (Phys. Rev. C 13, OSTI 7362589).", "The isomer shift is against InSb, from the density at the nucleus by a straight line that is fitted to the measured shifts of 16 sites. In our tests that line put InSb itself at +0.47 mm/s, and not at zero. How well it ranks similar crystals hasn't been tested.", "Spin–orbit coupling is left out, which can move the gradients at and beside Sb. In our tests it moved some heavy elements' by next to nothing, and Bi's in Bi₂Se₃ by over half.", "The gradients are those of the magnetic state, whose order, uneven filling of the orbitals or slight distortion can give a site a gradient or an asymmetry that the structure's symmetry forbids.", "A range runs over a site's atoms, which the magnetic state makes differ.", "The remaining notes are on the crystal's structure and ground state.", "r²SCAN puts the magnetic metals Cr, Fe and Co too low in energy beside many of their compounds, so one that has been made can seem unstable, most of all where that element is among its competing phases.", "r²SCAN can give a metal moments that are too large, or that the real one lacks, and can choose the wrong order."], "caution": "The crystal's structure or ground state is in some doubt; see the notes after the results.", "values": {"sites": {"Sb1": {"isomer_shift_mm_per_s": {"from": 0.54, "to": 0.58}, "quadrupole_coupling_mm_per_s": {"from": 7.22, "to": 7.67}, "Vzz_1e21_V_per_m2": {"from": -17.5, "to": -16.5}, "asymmetry": 0, "Vzz_axis": "along c (towards a neighbouring Cr)", "contact_hyperfine_field_T": null}, "Sb2": {"isomer_shift_mm_per_s": {"from": -0.01, "to": 0.03}, "quadrupole_coupling_mm_per_s": {"from": 10.64, "to": 11.99}, "Vzz_1e21_V_per_m2": {"from": -27.3, "to": -24.3}, "asymmetry": {"from": 0.57, "to": 0.63}, "Vzz_axis": "at right angles to c (towards a neighbouring Cr)", "contact_hyperfine_field_T": null}}, "mean_isomer_shift_mm_per_s": 0.15}, "structure": {"cell": {"a": 8.508, "c": 5.309}, "sites": [["Cr", "2a", 0, 0, 0], ["Cr", "2c", "1/3", "2/3", 0.25], ["Cu", "6g", 0.5, 0, 0], ["Sb", "2d", "1/3", "2/3", 0.75], ["Sb", "6h", 0.1561, 0.3122, 0.25]], "relaxed_in": "r²SCAN", "starting_structure": "a guess, made by putting other elements into another crystal's structure, and relaxing or resizing it with learned potentials"}, "ground_state": {"method": "r²SCAN", "program": "dft", "energy_above_hull_meV_per_atom": 109, "magnetic_order": "antiferromagnetic"}, "notes_on_the_results": {"notes": ["At Sb1 the calculation gives a contact hyperfine field of size 3.3 to 19.7 T.", "At Sb2 the calculation gives a contact hyperfine field of size 10.2 to 24.5 T.", "By Löwdin's projections, Sb1's valence shell holds 1.67 s and 3.80 p electrons, of which the p orbital along the axis of Vzz holds 1.29 electrons, and the two across it 1.25 each on average; Sb2's valence shell holds 1.65 s and 3.59 p electrons, of which the p orbital along the axis of Vzz holds 1.30 electrons, and the two across it 1.15 each on average. These counts move charge from anions to cations, so they compare only between sites with like neighbours, and to about 0.03 electron. In our tests an imbalance of under 0.2 electron followed the gradient poorly. In a few test crystals an s electron was worth about −19 mm/s of shift, and a p electron +1.", "The remaining notes are on the crystal's structure and ground state.", "A non-collinear magnetic order, of which none was calculated, is likely to be lower.", "In its magnetic order, a distortion shifts atoms by up to 0.07 Å, which is averaged out in the structure that is given."]}, "run_times": {"this_property": ["r²SCAN single point with electric field gradients, 2 runs (36 atoms, spin-polarised): 4.4 min (144 k-points) and 4.7 min (100 k-points) on 16 vCPUs (Intel Xeon).", "r²SCAN single point (36 atoms, 144 k-points, spin-polarised): 6.4 min on 16 vCPUs (Intel Xeon).", "Together these used 4.1 vCPU-hours."]}}